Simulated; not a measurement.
{"formula": "Co4Ni5", "space_group": "I4/mmm", "property": "electric field gradients and quadrupole couplings", "method": {"name": "r²SCAN", "program": "our DFT code", "known_error": "In our tests on 74 crystals, none a known magnet or with a U, 83 quadrupole couplings lay typically 10% from the measured ones, but small ones can be far off, and in four salts with nearly degenerate d orbitals Fe's Mössbauer splittings were mostly 1.6 to 3 times too large."}, "notes": ["The gradients are for atoms at rest. Vzz is the tensor's principal value of largest size. A coupling is the size of eQVzz/h, for the isotope's tabulated quadrupole moment Q (Stone, IAEA, INDC(NDS)-0833, 2021). A site's number counts its element's sites in the structure's order.", "The gradients are those of the magnetic state, whose order, uneven filling of the orbitals or slight distortion can give a site a gradient or an asymmetry that the structure's symmetry forbids. Where it makes a site's atoms differ, the largest is given. An NQR line leaves out the hyperfine field of that order, which would split it.", "The remaining notes are on the crystal's structure and ground state.", "r²SCAN puts the magnetic metals Cr, Fe and Co too low in energy beside many of their compounds, so one that has been made can seem unstable, most of all where that element is among its competing phases.", "r²SCAN can give a metal moments that are too large, or that the real one lacks, and can choose the wrong order."], "caution": "Some of these results are doubtful; see the notes after them.", "structure": {"cell": {"a": 7.414, "c": 3.468}, "sites": [["Co", "8i", 0.3365, 0, 0], ["Ni", "2a", 0, 0, 0], ["Ni", "8h", 0.3325, 0.3325, 0]], "relaxed_in": "r²SCAN", "starting_structure": "a calculated one from the Alexandria database"}, "values": {"sites": {"Co": {"Vzz_1e21_V_per_m2": 1.38, "asymmetry": 0.21, "Vzz_axis": "at right angles to c (towards a neighbouring Ni)", "isotope": "59Co", "quadrupole_coupling_size_MHz": 14.0, "highest_NQR_line_MHz": 2.98}, "Ni1": {"Vzz_1e21_V_per_m2": 0.31, "asymmetry": 0.0, "isotope": "61Ni", "quadrupole_coupling_size_MHz": 1.22, "highest_NQR_line_MHz": 0.609}, "Ni2": {"Vzz_1e21_V_per_m2": 0.55, "asymmetry": 0.95, "isotope": "61Ni", "quadrupole_coupling_size_MHz": 2.15, "highest_NQR_line_MHz": 1.23}}}, "ground_state": {"method": "r²SCAN", "program": "our DFT code", "energy_above_hull_meV_per_atom": 23, "magnetic_order": "ferromagnetic"}, "notes_on_the_results": {"notes": ["By Löwdin's projections, Co's d orbitals hold 7.74 electrons, and dxy + dx²−y² − (dxz + dyz)/2 − dz² is +0.05, with z along the axis of Vzz. These counts move charge from anions to cations, so they compare only between sites with like neighbours, and to about 0.03 electron. A positive imbalance makes Vzz more positive, but uneven p orbitals, which aren't counted, often outweigh it.", "The gradient at Ni1 and Ni2 is less sure than the known error says. In our repeats of gradients over 0.3 × 10²¹ V/m² that passed our other checks, our DFT code's and VASP's sizes differed by over a quarter at 17 of 48 sites of Ni and 12 of 44 of Ir, against 4% of all others.", "At Ni1 and Ni2, a coarser mesh of k-points may change the gradient by up to a quarter, or by 0.04 × 10²¹ V/m² where it is small.", "Where the asymmetry is near 1, Vzz's sign and axis say little."]}, "run_times": {"this_property": ["Our DFT code, r²SCAN single point with electric field gradients, 2 runs (9 atoms, spin-polarised): 44 s (2,187 k-points) and 87 s (3,993 k-points) on 16 vCPUs (AMD EPYC).", "Our DFT code, r²SCAN single point (9 atoms, 1,029 k-points, spin-polarised): 1.9 min on 4 vCPUs (AMD EPYC).", "Together these used 43 vCPU-minutes."]}}